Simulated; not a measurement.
{"formula": "ZrNb2Al2", "space_group": "P4/mbm", "property": "orbital make-up of the electronic states", "method": {"name": "r²SCAN, with Löwdin's projections of the states", "program": "our DFT code", "known_error": "In our tests on 61 crystals, our DFT code and VASP agreed within 0.05 eV on a centre and 1 point on a share nine times in ten, but another choice of orbitals often changes a share by 10 to 60% of itself, and typically moves a centre by 0.1 eV, or by 0.3 for an early metal's d and 0.7 for a metal's p."}, "notes": ["Our DFT code projects the states on free atoms' orbitals, made orthogonal by Löwdin's method, and our own script averages over energy, so counts and shares are approximate.", "A shell's centre is the mean energy of the middle 80% of its filled states, over all its element's atoms, and its marks are the means around their 10% and 90% points. Its count includes its share of the bonds, so a formally empty shell has one too.", "Energies are from the Fermi level, and states are counted down to −17 eV. A shell may have gaps between its marks, so its centre is a mean and needn't be a level. Weight in a distant band can pull a mark far out, and the centre too.", "Densities of states are of both spins, and are converged to about 5%, except beside narrow peaks and in dips. Those at the Fermi level are averaged over about 0.1 eV, so beside a steep edge they take in its tail.", "The rest of the states lies in shells that aren't named, such as most elements' outer s, or in no orbital, as between the atoms. Most metals' empty p shells aren't projected on, so their neighbours' counts and shares take in part of that weight."], "structure": {"cell": {"a": 7.236, "c": 3.457}, "sites": [["Zr", "2a", 0, 0, 0], ["Nb", "4h", 0.174, 0.674, 0.5], ["Al", "4g", 0.3772, 0.8772, 0]], "relaxed_in": "r²SCAN", "starting_structure": "a calculated one from the Alexandria database"}, "values": {"filled_shells": {"Zr 4d": {"electrons_per_atom": 2.9, "centre_eV": -1.41, "lower_mark_eV": -3.8, "upper_mark_eV": -0.3}, "Nb 4d": {"electrons_per_atom": 4.4, "centre_eV": -1.51, "lower_mark_eV": -4.0, "upper_mark_eV": -0.4}, "Al 3p": {"electrons_per_atom": 2.2, "centre_eV": -2.29, "lower_mark_eV": -5.2, "upper_mark_eV": -0.8}}, "states_at_the_fermi_level_per_eV_per_atom": 0.59, "mean_states_per_eV_per_atom_in_ranges_from_the_fermi_level": {"−1.5 to 0 eV": 1.17, "−0.3 to 0 eV": 0.76, "0 to 0.3 eV": 0.53, "0 to 1.5 eV": 0.46}, "shares_at_the_fermi_level_percent": {"Nb 4d": 60, "Zr 4d": 25, "Al 3p": 7, "the rest": 8}, "states_at_the_fermi_level_per_eV_per_atom_of_its_element": {"Zr 4d": 0.72, "Nb 4d": 0.88, "Al 3p": 0.1}}, "ground_state": {"method": "r²SCAN", "program": "our DFT code", "energy_above_hull_meV_per_atom": 63, "magnetic_order": "none"}, "repeats": [{"of": "the analysis of the shells", "report": ["Our own script projected VASP's r²SCAN states of our DFT code's structure on free atoms' orbitals, made orthogonal by Löwdin's method, so counts and shares are approximate.", "Filled states per atom, of the shells that this analysis covers, with their centre, and in brackets their mean energies around the 10% and the 90% mark: Zr 4d, 2.9 electrons at −1.41 eV (−3.80 to −0.30); Nb 4d, 4.4 electrons at −1.51 eV (−4.03 to −0.37); Al 3p, 2.2 electrons at −2.29 eV (−5.24 to −0.80).", "Energies are from the Fermi level, and states are counted down to −17 eV. A shell may have gaps between its marks, and a little weight in a distant band can pull either one far out."]}, {"of": "the analysis of the Fermi level", "report": ["Our own script projected VASP's r²SCAN states of our DFT code's structure on free atoms' orbitals, made orthogonal by Löwdin's method, so counts and shares are approximate.", "States at the Fermi level, per eV and per atom of each element: Zr 4d 0.728, Nb 4d 0.885 and Al 3p 0.104. So the states there are 25% Zr 4d, 60% Nb 4d, 7% Al 3p and 8% in other orbitals.", "All the states, of both spins, per eV and atom: 0.590 at the Fermi level. Below it they average 0.764 over 0.3 eV and 1.171 over 1.5 eV, and above it 0.535 and 0.462.", "Within 1.5 eV of the Fermi level, and averaged over about 0.1 eV, that density is highest (1.66) at −0.95 eV, and stays above half of that from −2.08 to −0.18 eV, which reaches beyond those 1.5 eV. It is lowest (0.34) at +0.60 eV."]}], "notes_on_the_results": {"notes": ["Within 1.5 eV of the Fermi level the density of states, per eV and atom and averaged over about 0.1 eV, is highest (1.65) at −0.95 eV. It stays above half of that from −2.08 to −0.18 eV, which reaches beyond those 1.5 eV. Within 1.5 eV of the Fermi level it is lowest (0.34) at +0.60 eV."]}, "run_times": {"this_property": ["Our DFT code, r²SCAN single point with density of states (10 atoms, 250 k-points, 1,539-point k-mesh for the density of states): 13 s on 16 vCPUs (AMD EPYC)."]}}